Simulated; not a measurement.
{"material": "amorphous SiO₂/largely crystalline HfO₂ with an oxide layer of 75% Sc and 25% Ti", "family": "dipole layers between amorphous silica and largely crystalline hafnia", "design": {"dopant": "Ti", "codopant": "Sc", "share": 75}, "added_cations_1e14_per_cm2": {"Sc": 5.44, "Ti": 1.81}, "method": "Learned potentials made this structure. NEP89 quenched the two films, and PET-MAD relaxed them, and then, with every mass set to 25 u, melted the middle of the stack at 5000 K, held it at 3200 K for 4.5 ps, cooled it to 1400 K in 9 ps and then to 100 K, and relaxed it. r²SCAN at 500 eV (PAW, Γ point, dipole correction) then relaxed it for up to 12 steps, towards 0.12 eV/Å. Atoms tagged 0 stayed where the potentials put them, and those tagged 2 moved as one body. The undoped stacks' and crystalline oxides' values were calculated beforehand in the DFT code, with the same PAW files. A threshold shift is the vacuum step of a blank, which is the same stack with a layer of HfO₂, less this stack's.", "check_against_measurements": "This method missed its check: for six elements, differences between mean shifts were 0.32 V off, where 0.25 was allowed and predicting no change gives 0.44. That supports a large change's direction, and not its size. The other quantities are unchecked. Measured with Sc alone, in other stacks: −0.05 V for a whole film of its oxide, with fixed charge taken out (Adachi et al., ECS Transactions 11(4), 157, 2007). Measured with Ti alone, in other stacks: about +0.25 V for 1 nm of its oxide (Maeng et al., Applied Physics Letters 96, 082905, 2010).", "limits": "There is no silicon channel, gate metal or fixed charge, and the layer was put at the interface by hand. The potentials have no explicit long-range electrostatics. PET-MAD's energies favour large dipoles more than r²SCAN's do, so it probably exaggerates differences between layers. The slab's free faces can set its gap. The melt's height is fixed by an assumed volume for each oxide, which the added thickness mostly repeats.", "note": "This is one small glass. Its step scatters from glass to glass by 0.6 to 1.2 V, depending on the layer, so only the mean of many is a prediction. A state's shares are as the DFT code divides it among the atoms, and another division would give other shares.", "zero_of_the_shifts": "The blank only adds HfO₂ to HfO₂, which should shift nothing, yet its vacuum step lies 0.26 ± 0.05 V from that of the stack with no layer, for an unknown cause. So the zero of these shifts is unsure by about that much, and those from the blank were mostly more negative than the measured ones. This layer's mean shift is negative from the blank and positive from the stack with no layer, so the calculation doesn't show which way it moves a threshold.", "threshold_shift_of_all_cells_V": {"mean": -0.134, "standard_error": 0.06, "cells": 128, "mean_from_the_stack_with_no_layer": 0.131}, "r2SCAN": {"vacuum_step_hafnia_less_silica_eV": -1.754, "slab_gap_eV": 3.5, "highest_filled_state_shares": {"Si": 0.03, "O": 0.95, "Hf": 0.0, "Sc": 0.02, "Ti": 0.0}, "lowest_empty_state_shares": {"Si": 0.01, "O": 0.22, "Hf": 0.01, "Sc": 0.05, "Ti": 0.71}, "threshold_shift_V": 0.793, "largest_force_left_eV_per_angstrom": 0.113, "dopants": {"Sc": {"effective_coordination_number": 4.66, "oxygen_bond_angstrom": 2.036, "share_of_its_oxygens_on_Si": 0.4, "share_of_its_oxygens_on_Hf": 0.68}, "Ti": {"effective_coordination_number": 4.38, "oxygen_bond_angstrom": 1.876, "share_of_its_oxygens_on_Si": 0.22, "share_of_its_oxygens_on_Hf": 0.67}}, "Si_O_Si_bridges": 42, "oxygens_on_one_Si": 12, "O_O_bonds": 0}, "structure_from_the_learned_potentials": {"cell_angstrom": [10.5, 10.5, 29.0], "elements": "Si O Si O O Si Si O Si O O O O Si O Si O O O O Si O Si O O Si Si Si O O O O Si O O Si O O O Si O O O Si O Si O O O O O O O Si Si O O O O O O O Si Si Si O Si O O Si O O Hf Hf Hf Hf Hf O O O Hf Hf O Hf Hf O O O O O O Hf O O O O O O Hf Hf O Hf O O O O O O Hf O O O Hf O Hf O Hf Hf O O O O O Hf O Hf O O O O O Hf Hf O Hf Hf O O O O O O O O Sc Sc O O O O Sc O O O Sc Ti Sc O O O O O Ti Sc O", "tags": "111100101001000000000101111000010101001010100010101100110001111111110011222122222111221121121212111112121112121222121121221212121221122121112122111111111111111111111", "positions_angstrom": [[7.581, 4.957, 9.194], [4.385, 0.502, 15.251], [10.284, 8.278, 11.701], [6.441, 1.591, 12.76], [0.617, 8.298, 5.842], [5.634, 7.336, 8.522], [5.702, 5.223, 11.716], [6.863, 6.361, 8.972], [5.273, 4.608, 14.856], [8.092, 10.269, 7.918], [0.619, 5.64, 5.977], [5.133, 8.055, 9.865], [3.835, 1.949, 5.351], [0.667, 4.243, 6.808], [4.625, 6.351, 7.696], [8.202, 0.136, 6.324], [4.425, 3.103, 7.593], [7.179, 9.641, 5.512], [0.771, 4.534, 8.406], [8.822, 2.155, 8.552], [4.677, 1.736, 8.431], [6.779, 4.436, 10.672], [8.435, 2.931, 7.185], [2.333, 8.95, 9.829], [6.084, 6.793, 12.005], [2.708, 4.732, 11.626], [2.77, 1.668, 11.014], [1.352, 7.004, 6.438], [7.817, 1.752, 6.201], [5.42, 7.312, 5.35], [9.778, 3.491, 6.485], [10.362, 6.792, 12.346], [3.579, 0.453, 5.994], [9.148, 1.729, 12.365], [2.006, 3.444, 6.375], [2.576, 9.277, 11.423], [9.753, 10.49, 5.843], [1.272, 7.04, 8.071], [4.213, 5.221, 11.105], [5.799, 8.831, 5.916], [3.714, 8.249, 11.988], [2.869, 7.014, 5.889], [3.222, 0.253, 11.691], [7.788, 0.97, 8.966], [6.238, 1.427, 8.755], [0.658, 9.84, 6.339], [9.133, 5.274, 9.55], [2.009, 0.063, 5.785], [8.635, 4.872, 12.847], [0.725, 9.852, 7.948], [8.037, 0.385, 10.372], [3.931, 1.902, 18.037], [3.978, 0.544, 7.572], [3.627, 3.347, 6.197], [9.552, 5.988, 13.517], [10.36, 8.226, 10.045], [5.976, 8.555, 7.509], [4.214, 4.76, 5.598], [7.401, 4.099, 7.708], [0.092, 5.273, 14.538], [6.223, 5.035, 16.131], [3.734, 1.836, 9.735], [0.1, 2.291, 11.856], [0.147, 4.666, 9.88], [5.238, 8.132, 11.466], [2.428, 5.395, 13.037], [1.033, 8.51, 8.943], [10.166, 3.457, 10.817], [4.566, 9.791, 5.434], [4.319, 6.324, 6.094], [6.216, 9.191, 12.172], [1.145, 1.428, 10.921], [6.877, 4.429, 22.118], [9.465, 2.676, 23.217], [4.214, 9.678, 23.209], [0.593, 4.55, 18.035], [9.467, 9.675, 23.214], [8.318, 0.929, 23.642], [5.468, 6.176, 21.634], [2.746, 6.178, 21.829], [1.631, 4.429, 22.12], [3.277, 6.067, 19.429], [1.545, 1.448, 15.873], [8.342, 2.626, 19.603], [9.464, 6.174, 23.216], [5.508, 4.431, 23.593], [1.885, 9.73, 17.956], [9.581, 4.297, 19.431], [0.258, 7.931, 23.583], [1.874, 4.549, 19.917], [4.343, 4.271, 19.365], [1.631, 7.929, 22.113], [7.17, 8.902, 17.406], [8.316, 4.429, 23.645], [2.065, 6.115, 17.867], [0.257, 4.424, 23.59], [8.557, 7.078, 14.264], [7.436, 6.107, 18.012], [0.902, 7.95, 17.455], [0.481, 0.795, 17.409], [10.043, 9.413, 17.081], [6.88, 7.924, 22.114], [9.404, 1.423, 18.518], [2.744, 2.681, 21.833], [2.204, 0.92, 20.087], [7.121, 0.936, 19.98], [10.124, 6.629, 18.376], [0.219, 2.671, 21.635], [2.925, 2.718, 19.472], [7.998, 6.174, 21.823], [7.399, 7.902, 20.036], [5.465, 2.687, 21.633], [6.881, 0.928, 22.115], [2.744, 9.679, 21.821], [6.719, 9.59, 19.215], [5.507, 0.93, 23.582], [2.096, 5.797, 14.923], [3.052, 9.7, 19.571], [8.318, 7.921, 23.642], [4.842, 6.485, 18.174], [7.993, 2.68, 21.828], [3.067, 7.932, 23.64], [7.478, 9.972, 14.311], [4.214, 2.68, 23.219], [4.831, 9.445, 18.898], [1.628, 0.928, 22.115], [1.87, 4.137, 16.073], [3.067, 0.927, 23.64], [1.421, 7.531, 15.671], [0.216, 9.68, 21.629], [5.508, 7.929, 23.586], [6.052, 1.238, 14.687], [6.008, 4.664, 18.257], [3.067, 4.432, 23.65], [4.216, 6.179, 23.219], [8.571, 6.146, 19.593], [5.467, 9.674, 21.626], [7.07, 1.005, 16.473], [2.32, 7.881, 19.939], [1.287, 2.648, 18.3], [0.223, 6.174, 21.636], [9.716, 3.762, 16.713], [0.258, 0.924, 23.588], [7.99, 9.676, 21.832], [0.441, 3.062, 15.085], [7.813, 0.142, 12.198], [7.248, 3.075, 17.961], [5.852, 4.547, 13.228], [6.047, 7.789, 14.857], [8.932, 8.928, 12.28], [7.725, 3.202, 12.72], [4.097, 5.672, 15.04], [7.122, 4.523, 20.023], [7.631, 2.905, 14.778], [8.334, 10.016, 16.132], [7.212, 8.171, 13.623], [3.439, 1.942, 16.132], [0.779, 2.755, 13.225], [1.154, 9.067, 12.168], [1.507, 5.218, 10.628], [9.571, 1.261, 15.879], [4.886, 3.04, 15.105], [8.274, 2.542, 16.413], [6.171, 7.184, 16.734], [2.931, 3.114, 11.735]]}, "structure_after_r2SCAN": {"cell_angstrom": [10.5, 10.5, 29.0], "elements": "Si O Si O O Si Si O Si O O O O Si O Si O O O O Si O Si O O Si Si Si O O O O Si O O Si O O O Si O O O Si O Si O O O O O O O Si Si O O O O O O O Si Si Si O Si O O Si O O Hf Hf Hf Hf Hf O O O Hf Hf O Hf Hf O O O O O O Hf O O O O O O Hf Hf O Hf O O O O O O Hf O O O Hf O Hf O Hf Hf O O O O O Hf O Hf O O O O O Hf Hf O Hf Hf O O O O O O O O Sc Sc O O O O Sc O O O Sc Ti Sc O O O O O Ti Sc O", "tags": "111100101001000000000101111000010101001010100010101100110001111111110011222122222111221121121212111112121112121222121121221212121221122121112122111111111111111111111", "positions_angstrom": [[7.605, 4.956, 9.174], [4.67, 0.291, 15.311], [10.353, 8.127, 11.669], [6.619, 1.431, 12.829], [0.617, 8.298, 5.842], [5.634, 7.336, 8.522], [5.763, 5.062, 11.675], [6.863, 6.361, 8.972], [5.518, 4.403, 14.798], [8.092, 10.269, 7.918], [0.619, 5.64, 5.977], [5.149, 8.03, 9.88], [3.835, 1.949, 5.351], [0.667, 4.243, 6.808], [4.625, 6.351, 7.696], [8.202, 0.136, 6.324], [4.425, 3.103, 7.593], [7.179, 9.641, 5.512], [0.771, 4.534, 8.406], [8.822, 2.155, 8.552], [4.677, 1.736, 8.431], [6.853, 4.37, 10.617], [8.435, 2.931, 7.185], [2.364, 8.9, 9.816], [6.086, 6.644, 11.981], [2.794, 4.527, 11.673], [2.876, 1.576, 11.066], [1.352, 7.004, 6.438], [7.817, 1.752, 6.201], [5.42, 7.312, 5.35], [9.778, 3.491, 6.485], [10.436, 6.632, 12.295], [3.579, 0.453, 5.994], [9.314, 1.509, 12.408], [2.006, 3.444, 6.375], [2.621, 9.165, 11.416], [9.753, 10.49, 5.843], [1.272, 7.04, 8.071], [4.274, 5.012, 11.07], [5.799, 8.831, 5.916], [3.747, 8.129, 11.993], [2.869, 7.014, 5.889], [3.272, 0.133, 11.702], [7.788, 0.97, 8.966], [6.238, 1.427, 8.755], [0.658, 9.84, 6.339], [9.16, 5.247, 9.558], [2.009, 0.063, 5.785], [8.802, 4.708, 12.979], [0.725, 9.852, 7.948], [8.031, 0.409, 10.379], [4.405, 1.789, 17.95], [3.978, 0.544, 7.572], [3.627, 3.347, 6.197], [9.717, 5.876, 13.565], [10.4, 8.155, 10.027], [5.976, 8.555, 7.509], [4.214, 4.76, 5.598], [7.401, 4.099, 7.708], [0.313, 5.273, 14.594], [6.526, 4.862, 16.009], [3.785, 1.808, 9.766], [0.147, 2.207, 11.788], [0.129, 4.516, 9.881], [5.274, 8.015, 11.48], [2.57, 5.354, 13.004], [1.052, 8.498, 8.925], [10.02, 3.277, 10.732], [4.566, 9.791, 5.434], [4.319, 6.324, 6.094], [6.288, 9.047, 12.176], [1.254, 1.414, 10.882], [7.314, 4.275, 21.979], [9.901, 2.522, 23.078], [4.651, 9.524, 23.071], [0.987, 4.362, 17.905], [9.903, 9.521, 23.075], [8.754, 0.775, 23.503], [5.905, 6.022, 21.495], [3.183, 6.024, 21.69], [2.067, 4.275, 21.982], [3.672, 5.909, 19.273], [1.841, 1.336, 15.703], [8.729, 2.474, 19.479], [9.9, 6.02, 23.077], [5.945, 4.277, 23.454], [2.321, 9.661, 17.835], [9.971, 4.132, 19.304], [0.694, 7.777, 23.444], [2.273, 4.391, 19.778], [4.745, 4.143, 19.283], [2.067, 7.775, 21.974], [7.606, 8.633, 17.239], [8.753, 4.275, 23.506], [2.474, 5.93, 17.706], [0.694, 4.27, 23.452], [8.712, 6.983, 14.299], [7.845, 5.883, 17.864], [1.347, 7.831, 17.458], [0.847, 0.633, 17.262], [10.436, 9.233, 17.067], [7.316, 7.77, 21.976], [9.816, 1.288, 18.399], [3.18, 2.527, 21.694], [2.68, 0.769, 19.976], [7.552, 0.763, 19.853], [10.542, 6.481, 18.3], [0.656, 2.517, 21.496], [3.355, 2.572, 19.357], [8.435, 6.02, 21.684], [7.808, 7.759, 19.881], [5.901, 2.533, 21.494], [7.317, 0.774, 21.976], [3.18, 9.525, 21.682], [7.168, 9.441, 19.007], [5.943, 0.776, 23.443], [2.348, 5.724, 14.907], [3.505, 9.566, 19.423], [8.754, 7.767, 23.503], [5.252, 6.328, 18.068], [8.43, 2.526, 21.689], [3.504, 7.778, 23.501], [7.654, 9.776, 14.277], [4.651, 2.526, 23.08], [5.276, 9.285, 18.739], [2.065, 0.774, 21.976], [2.112, 4.013, 15.984], [3.504, 0.773, 23.502], [1.809, 7.501, 15.647], [0.653, 9.526, 21.49], [5.945, 7.775, 23.447], [6.348, 0.991, 14.758], [6.396, 4.474, 18.14], [3.503, 4.278, 23.511], [4.652, 6.025, 23.08], [8.962, 5.985, 19.446], [5.903, 9.52, 21.487], [7.473, 0.69, 16.51], [2.707, 7.747, 19.736], [1.744, 2.465, 18.156], [0.66, 6.02, 21.497], [10.07, 3.487, 16.645], [0.694, 0.77, 23.45], [8.427, 9.522, 21.694], [0.712, 2.949, 14.977], [7.921, -0.021, 12.173], [7.609, 2.875, 17.862], [6.024, 4.351, 13.159], [6.144, 7.61, 14.772], [8.982, 8.739, 12.229], [7.899, 3.034, 12.728], [4.325, 5.432, 14.982], [7.517, 4.359, 19.898], [7.909, 2.655, 14.785], [8.767, 9.73, 15.979], [7.324, 8.003, 13.57], [3.73, 1.78, 16.084], [0.828, 2.866, 13.065], [1.197, 8.941, 12.158], [1.531, 4.847, 10.691], [9.907, 0.982, 15.744], [5.187, 2.836, 15.095], [8.631, 2.243, 16.363], [6.554, 6.974, 16.606], [3.126, 2.933, 11.921]]}, "run_times": ["melt and quench of 2 cells with the learned potential PET-MAD, 64 runs (165 atoms): 2,443 to 5,454 s each on 4 vCPUs (AMD EPYC, Intel Xeon).", "r²SCAN relaxation, 128 runs (165 atoms): 82 to 1,142 s each on 16 vCPUs (AMD EPYC, Intel Xeon).", "HSE06 single point, 4 runs (165 atoms): 401 to 666 s each on 16 vCPUs (AMD EPYC)."]}